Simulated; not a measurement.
{"formula": "Ba2Bi", "space_group": "I4/mmm", "property": "electric field gradients and quadrupole couplings", "method": {"name": "r²SCAN+rVV10", "program": "dft", "known_error": "In our tests on 74 crystals, 83 quadrupole couplings of various elements lay typically 10% from the measured ones, and within 25% four times in five, though small ones can be far off."}, "notes": ["The gradients are for atoms at rest. Vzz is the tensor's principal value of largest size. A coupling is the size of eQVzz/h, for the isotope's tabulated quadrupole moment Q (Stone, IAEA, INDC(NDS)-0833, 2021, and for Bi arXiv:2503.19488). A site's number counts its element's sites in the structure's order. The gradients are calculated with harder PAW data than usual, which can change the gradients at elements other than Bi by about a tenth.", "Spin–orbit coupling is left out, which can move the gradients at and beside Bi. In our tests it moved some heavy elements' by next to nothing, and Bi's in Bi₂Se₃ by over half."], "caution": "Some of these results are doubtful; see the notes after them.", "structure": {"cell": {"a": 5.265, "c": 19.186}, "sites": [["Ba", "4c", 0, 0.5, 0], ["Ba", "4e", 0, 0, 0.1796], ["Bi", "4e", 0, 0, 0.3656]], "relaxed_in": "r²SCAN+rVV10", "starting_structure": "a calculated one from the Materials Project"}, "values": {"sites": {"Ba1": {"Vzz_1e21_V_per_m2": 10.1, "asymmetry": 0.87, "isotope": "137Ba", "quadrupole_coupling_size_MHz": 57.8, "highest_NQR_line_MHz": 32.3}, "Ba2": {"Vzz_1e21_V_per_m2": -0.76, "asymmetry": 0.0, "isotope": "137Ba", "quadrupole_coupling_size_MHz": 4.35, "highest_NQR_line_MHz": 2.17}, "Bi": {"Vzz_1e21_V_per_m2": -6.27, "asymmetry": 0.0, "Vzz_axis": "along c (towards a neighbouring Ba)", "isotope": "209Bi", "quadrupole_coupling_size_MHz": 64.0, "highest_NQR_line_MHz": 10.7}}}, "ground_state": {"method": "r²SCAN+rVV10", "program": "dft", "energy_above_hull_meV_per_atom": 20, "magnetic_order": "none"}, "notes_on_the_results": {"notes": ["By Löwdin's projections, Bi's p orbital along the axis of Vzz holds 1.31 electrons, and the two across it 1.32 each on average. These counts move charge from anions to cations, so they compare only between sites with like neighbours, and to about 0.03 electron. In our tests an imbalance of under 0.2 electron followed the gradient poorly.", "At Ba1 and Ba2, a coarser mesh of k-points may change the gradient by up to a quarter, or by 0.04 × 10²¹ V/m² where it is small.", "Where the asymmetry is near 1, Vzz's sign and axis say little."]}, "run_times": {"this_property": ["r²SCAN+rVV10 single point with electric field gradients, 2 runs (6 atoms, 800 eV cutoff): 25 s (800 k-points) and 31 s (1,728 k-points) on 16 vCPUs (AMD EPYC).", "r²SCAN+rVV10 single point (6 atoms, 392 k-points): 14 s on 4 vCPUs (AMD EPYC).", "Together these used 16 vCPU-minutes."]}}